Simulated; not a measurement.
{"formula": "HgMn(SeCN)4", "space_group": "I-4", "property": "band gap", "method": {"name": "HSE06, without phonons or spin–orbit coupling, but for the values that name the coupling", "program": "dft", "known_error": "In our tests on 44 magnetic insulators of 3d metals, HSE06 missed the measured gap, mostly an edge of absorption, by 0.7 eV on average, and was usually too wide."}, "notes": ["Whether the gap is direct is judged in the zone of the magnetic cell, which is twice as large as the crystal's primitive cell and folds its bands.", "Excitations within a partly filled d shell can absorb light far below this gap.", "That is with the moments along c, and is only an estimate, since a magnet's band edges may be other states in the two methods.", "The remaining notes are on the crystal's structure and ground state.", "r²SCAN can choose the wrong magnetic order, or give one to a crystal that really has none."], "caution": "The crystal's structure or ground state is in some doubt; see the notes after the results.", "structure": {"cell": {"a": 11.47, "c": 4.817}, "sites": [["Hg", "2a", 0, 0, 0], ["Mn", "2c", 0, 0.5, 0.25], ["C", "8g", 0.0728, 0.2792, 0.885], ["N", "8g", 0.0448, 0.361, 0.0123], ["Se", "8g", 0.1184, 0.1555, 0.6852]], "relaxed_in": "r²SCAN", "starting_structure": "a measured one from the Crystallography Open Database"}, "values": {"band_gap_eV": 3.21, "gap_type": "indirect", "least_direct_gap_eV": 3.46, "band_gap_with_spin_orbit_eV": 3.19}, "ground_state": {"method": "r²SCAN", "program": "dft", "energy_above_hull_meV_per_atom": 329, "band_gap_eV": 2.43, "band_gap_with_spin_orbit_eV": 2.41, "magnetic_order": "antiferromagnetic"}, "notes_on_the_results": {"notes": ["The gap with spin–orbit coupling is HSE06's, less the 0.02 eV that the coupling takes from the gap in r²SCAN on this structure.", "The remaining notes are on the crystal's structure and ground state.", "Its volume ends 5% larger than in the measured structure from which it began, which is beyond the usual error."]}, "run_times": {"this_property": ["HSE06 single point with band energies (28 atoms, 15 k-points, bands at 7 k-points, spin-polarised): 82 s on 32 vCPUs (AMD EPYC)."]}}